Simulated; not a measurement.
{"formula": "Mg6Zn7", "space_group": "R-3m", "property": "plasma frequency and Fermi velocity", "method": {"name": "r²SCAN", "program": "The DFT code and BoltzTraP2 26.3.1", "known_error": "In our tests on 28 metals, its plasma frequencies missed the measured ones by 13% in the median and were mostly too high, most of all in the magnets Fe and FeSn, at 1.7 and 2.6 times the measured."}, "notes": ["BoltzTraP2 interpolated the bands from 2128 irreducible k-points. The sums over the Fermi surface are at 300 K, without spin–orbit coupling. The plasma frequency is Drude's, unscreened. All electrons are taken to have one mean free path λ, which isn't calculated. Correlations that make electrons heavier are left out."], "values": {"plasma_frequency_eV": 6.11, "rms_fermi_velocity_1e5_m_per_s": 9.46, "resistivity_times_mean_free_path_1e-16_ohm_m2": 12.9, "lowest_plasma_frequency_eV": 5.73, "highest_plasma_frequency_eV": 6.81, "resistivity_times_mean_free_path_along_best_axis_1e-16_ohm_m2": 10.8, "resistivity_times_mean_free_path_along_worst_axis_1e-16_ohm_m2": 14.3}, "structure": {"cell": {"a": 5.149, "c": 29.175}, "sites": [["Mg", "6c", 0, 0, 0.1665], ["Mg", "6c", 0, 0, 0.3493], ["Mg", "6c", 0, 0, 0.4514], ["Zn", "3a", 0, 0, 0], ["Zn", "18h", 0.1653, 0.8347, 0.7408]], "relaxed_in": "r²SCAN", "starting_structure": "a calculated one from the Alexandria database"}, "ground_state": {"method": "r²SCAN", "program": "dft", "energy_above_hull_meV_per_atom": 17, "magnetic_order": "none"}, "notes_on_the_results": {"notes": ["The plasma frequency is 5.73 eV in the ab plane and 6.81 along c, with a root mean square of 6.11. On their own k-mesh, these sums have 0.27 states per eV and atom at the Fermi level.", "The resistivity times λ is 14.3 × 10⁻¹⁶ Ω m² in the ab plane and 10.8 along c, with a harmonic mean of 12.9."]}, "run_times": {"this_property": ["r²SCAN single point with band energies, 9 runs (13 atoms, 242 k-points): from 6 s (bands at 48 k-points) to 62 s (bands at 2,128 k-points) on 16 vCPUs (AMD EPYC), summing to 3.7 min.", "BoltzTraP2, band interpolation and Boltzmann transport, 5 runs (13 atoms, 7 bands): from 12 s (48 irreducible k-points) to 35 s (2,128 irreducible k-points) on 4 vCPUs (AMD EPYC), summing to 92 s.", "Together these used 65 vCPU-minutes."]}}